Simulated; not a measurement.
{"formula": "Cr(NH3)4(OH)Cl2·2H2O", "space_group": "P-1", "property": "relaxed structure and formation energy", "method": {"name": "r²SCAN+U+rVV10 (U = 1 eV on Cr)", "program": "dft", "known_error": "On molecular and organic crystals with hydrogen in our tests, none with a Hubbard U, it put 14 formation energies 0.1 eV per atom below their measured enthalpies, and made volumes 5% too small, on average. Its competing phases and elements may have used any of our builds. Put on one zero, their energies agreed within 0.13 meV per atom in nine of ten, but about one magnetic run in fifty ended in another state."}, "notes": ["The hull is built from a list of measured and predicted phases of these elements, in the same method. Most of those were relaxed by a learned potential and then loosely by DFT, which in a few left the potential's cell as it was.", "The energies of the metals with a U, and of O₂, F₂ and Cl₂, each have a shift that is fitted to measured formation enthalpies.", "The formation energy leaves out zero-point energy, which matters with so much hydrogen, and in our tests those of compounds rich in N–H bonds lay 0.06 to 0.19 eV per atom below their measured enthalpies.", "A label such as N1 counts that element's sites, in the structure's order.", "In our tests on oxides, the gap in r²SCAN with a U missed measured ones by 0.5 eV on average, and was about as often too wide as too narrow.", "r²SCAN+U+rVV10 can choose the wrong magnetic order, or give one to a crystal that really has none."], "caution": "Some of these results are doubtful; see the notes after them.", "structure": {"cell": {"a": 6.538, "b": 7.72, "c": 10.106, "alpha": 91.86, "beta": 107.67, "gamma": 104.9}, "sites": [["N", "2i", 0.0573, 0.2692, 0.347], ["N", "2i", 0.0932, 0.29, 0.6806], ["N", "2i", 0.2179, -0.0006, 0.2453], ["N", "2i", 0.2789, 0.035, 0.8365], ["H", "2i", 0.0263, 0.6628, 0.3869], ["H", "2i", 0.0652, 0.681, 0.637], ["H", "2i", 0.0666, 0.3003, 0.251], ["H", "2i", 0.1029, 0.3333, 0.7796], ["H", "2i", 0.1726, 0.0456, 0.1504], ["H", "2i", 0.2068, 0.3379, 0.4187], ["H", "2i", 0.2544, 0.1, 0.9177], ["H", "2i", 0.2437, 0.3537, 0.6699], ["H", "2i", 0.2648, 0.5979, 0.9524], ["H", "2i", 0.2537, 0.8796, 0.2319], ["H", "2i", 0.2832, 0.9172, 0.5444], ["H", "2i", 0.3091, 0.9155, 0.8659], ["H", "2i", 0.311, 0.563, 0.1946], ["H", "2i", 0.3623, 0.0932, 0.3047], ["H", "2i", 0.4027, 0.6635, 0.3471], ["H", "2i", 0.4181, 0.1179, 0.8222], ["H", "2i", 0.4754, 0.6576, 0.9063], ["Cr", "2i", 0.0164, 0.0092, 0.6525], ["O", "2i", 0.2097, 0.0135, 0.5342], ["O", "2i", 0.3316, 0.6795, 0.8962], ["O", "2i", 0.3908, 0.6802, 0.2498], ["Cl", "2i", 0.1514, 0.3188, 0.0356], ["Cl", "2i", 0.3669, 0.6592, 0.5575]], "relaxed_in": "r²SCAN+U+rVV10 (U = 1 eV on Cr)", "before_relaxation": {"source": "a calculated one from the Materials Project", "space_group": "P-1", "cell": {"a": 6.836, "b": 7.931, "c": 10.448, "alpha": 92.58, "beta": 106.14, "gamma": 105.67}, "sites": [["N", "2i", 0.0688, 0.2693, 0.351], ["N", "2i", 0.0977, 0.2873, 0.6823], ["N", "2i", 0.2241, 0.004, 0.2523], ["N", "2i", 0.2608, 0.0335, 0.8286], ["H", "2i", 0.014, 0.6649, 0.3808], ["H", "2i", 0.0458, 0.6813, 0.629], ["H", "2i", 0.0773, 0.2995, 0.2575], ["H", "2i", 0.1105, 0.3311, 0.7793], ["H", "2i", 0.1912, 0.0577, 0.1638], ["H", "2i", 0.2134, 0.3372, 0.4185], ["H", "2i", 0.2384, 0.0998, 0.9079], ["H", "2i", 0.2434, 0.3451, 0.6694], ["H", "2i", 0.2554, 0.6099, 0.9519], ["H", "2i", 0.256, 0.8867, 0.2342], ["H", "2i", 0.2678, 0.9134, 0.54], ["H", "2i", 0.2883, 0.9167, 0.8575], ["H", "2i", 0.3278, 0.5724, 0.1934], ["H", "2i", 0.3629, 0.0916, 0.3148], ["H", "2i", 0.3939, 0.6723, 0.3413], ["H", "2i", 0.3959, 0.1138, 0.8127], ["H", "2i", 0.4603, 0.6719, 0.9073], ["Cr", "2i", 0.011, 0.0077, 0.6496], ["O", "2i", 0.2, 0.0098, 0.5323], ["O", "2i", 0.3193, 0.6896, 0.8959], ["O", "2i", 0.3957, 0.6894, 0.2483], ["Cl", "2i", 0.1911, 0.3258, 0.0472], ["Cl", "2i", 0.3483, 0.6699, 0.5423]]}}, "values": {"formation_energy_eV_per_atom": -0.817, "energy_above_hull_meV_per_atom": 6, "band_gap_eV": 4.09, "gap_is_direct": false, "least_direct_gap_eV": 4.11, "density_g_per_cm3": 1.74, "volume_Å3_per_atom": 8.63, "magnetic_order": "ferromagnetic", "kind_of_order_is_decided_in_this_method": false, "net_moment_μB_per_formula_unit": 3.0, "dimensions_of_bonding": 0, "is_polar": false, "nearest_neighbours_Å": {"H–O": 0.97, "N–H": 1.02, "Cr–O": 1.98, "H–Cl": 2.19}, "neighbours": {"N1, N2, N3 and N4": "3 H at 1.02 to 1.03 Å and 1 Cr at 2.08 to 2.09 Å", "H1, H2, H3, H5, H7 and H14": "1 N at 1.02 to 1.03 Å, facing 1 Cl at 2.31 to 2.45 Å (N–H···Cl 144 to 167°)", "H4 and H6": "1 N at 1.02 Å, facing 1 Cl at 2.52 to 2.60 Å (N–H···Cl 135 to 157°)", "H8": "1 N at 1.02 Å, facing 1 O at 2.37 Å (N–H···O 136°)", "H9 and H17": "1 O at 0.97 Å, facing 1 Cl at 2.29 to 2.36 Å (O–H···Cl 156 to 165°)", "H10 and H12": "1 N at 1.02 to 1.03 Å, facing 1 O at 1.89 to 1.96 Å (N–H···O 165 to 172°)", "H11, H13 and H15": "1 O at 0.97 to 0.98 Å, facing 1 Cl at 2.19 to 2.24 Å (O–H···Cl 166 to 169°)", "H16": "1 N at 1.02 Å, facing 1 O at 2.04 Å (N–H···O 159°)", "Cr": "2 O at 1.98 Å and 4 N (3 at 2.08 and 1 at 2.09 Å) [CrO₂N₄ octahedron, angles 81 to 94°]", "O1": "1 H at 0.98 Å and 2 Cr at 1.98 Å (Cr–O–Cr 99°)", "O2 and O3": "2 H at 0.97 to 0.98 Å (106 to 107° apart)", "Cl1 and Cl2": "2 H at 2.19 to 2.29 Å (77 to 91° apart)"}, "shortest_distances_of_other_pairs_Å": {"Cr–Cr": 3.02}, "lowest_mixture_of_other_formulas": [{"formula": "NH4Cl", "space_group": "P-43m", "share_of_atoms": 0.444, "formation_energy_eV_per_atom": -0.687, "structure_is_from": "the Materials Project"}, {"formula": "NH3", "space_group": "P2_13", "share_of_atoms": 0.296, "formation_energy_eV_per_atom": -0.365, "structure_is_from": "the Materials Project"}, {"formula": "Cr(OH)3", "space_group": "R-3", "share_of_atoms": 0.259, "formation_energy_eV_per_atom": -1.58, "structure_is_by_analogy": true}], "energy_above_that_mixture_meV_per_atom": 6}, "measured": ["Measured on CrH17N4Cl2O3 (P21/c): volume 9.15 Å³/atom (diffraction)."], "notes_on_the_results": {"notes": ["DFT reaches this structure both by itself and after a learned potential has taken the relaxation's first steps. No distortion of lower symmetry was looked for, except any that an order of spins or orbitals brings, so the crystal may be unstable against one.", "Through its 4 N and 2 O, Cr shares an edge with 1 Cr. That count leaves out Cl.", "The strongest bonds, judged by their lengths, form separate Cr₂O₂N₈H₂₆ and H₂O groups and single Cl atoms, and the shortest contact between those is H–O at 1.89 Å. Between atoms other than H it is N–O at 2.91 Å.", "The formation energy is relative to N₂ molecules, H₂ molecules, Cr's fitted energy, O₂'s fitted energy and Cl₂'s fitted energy.", "Another structure of this formula, in space group P2_1/c, lies 1 meV per atom above the crystal, which counts as a tie, and its volume is about 2% larger.", "The magnetic order is undecided, since the lowest states are too close to rank with confidence.", "Occupations of the d shells' natural orbitals, out of 1 for each spin, with U = 1 eV on Cr: Cr, majority 0.98 × 3, 0.35, 0.32 and minority 0.26, 0.25, 0.06, 0.05, 0.03.", "The band gap is indirect, from a point near k = (0.19, 0.01, −0.5) to the zone-boundary point k = (0.5, −0.5, 0). Both edges of the gap belong to the majority spin. The least direct gap within one spin lies at the zone-boundary point k = (0.5, 0, 0). Here k is in the reciprocal axes of the conventional cell."]}, "run_times": {"relaxation_and_ground_state": ["The learned potential PET-OMat, first guess at the structure, which DFT may not use (54 atoms): 26 s on 4 vCPUs (AMD EPYC).", "r²SCAN+U+rVV10 single point, 24 runs: from 11 s (54 atoms, 24 k-points, spin-polarised, light settings) to 20 s (108 atoms, 12 k-points, spin-polarised, light settings) on 16 vCPUs, summing to 6.0 min.", "r²SCAN+U+rVV10 relaxation, 6 runs (spin-polarised): from 17 s (54 atoms, 24 k-points, 2 steps) to 59 s (108 atoms, 48 k-points, 2 steps) on 16 vCPUs (AMD EPYC), summing to 3.7 min.", "r²SCAN+U+rVV10 single point with band energies, 2 runs (54 atoms, 96 k-points, spin-polarised): 40 s (bands at 119 k-points) and 57 s (bands at 59 k-points) on 16 vCPUs (AMD EPYC).", "Together these used 3.0 vCPU-hours."]}}